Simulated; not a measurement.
{"formula": "CaInGa", "space_group": "P6_3mc", "property": "electric field gradients and quadrupole couplings", "method": {"name": "r²SCAN", "program": "dft", "known_error": "In our tests on 74 crystals, 83 quadrupole couplings of various elements lay typically 10% from the measured ones, and within 25% four times in five, though small ones can be far off."}, "notes": ["The gradients are for atoms at rest. Vzz is the tensor's principal value of largest size. A coupling is the size of eQVzz/h, for the isotope's tabulated quadrupole moment Q (Stone, IAEA, INDC(NDS)-0833, 2021).", "Spin–orbit coupling is left out, which can move the gradients at and beside In. In our tests it moved some heavy elements' by next to nothing, and Bi's in Bi₂Se₃ by over half."], "caution": "Some of these results are doubtful; see the notes after them.", "structure": {"cell": {"a": 4.68, "c": 7.582}, "sites": [["Ca", "2a", 0, 0, 0], ["In", "2b", "1/3", "2/3", 0.216], ["Ga", "2b", "1/3", "2/3", 0.8133]], "relaxed_in": "r²SCAN", "starting_structure": "a calculated one from the Open Quantum Materials Database"}, "values": {"sites": {"Ca": {"Vzz_1e21_V_per_m2": 0.13, "asymmetry": 0.0, "isotope": "43Ca", "quadrupole_coupling_size_MHz": 0.131, "highest_NQR_line_MHz": 0.028}, "In": {"Vzz_1e21_V_per_m2": 6.09, "asymmetry": 0.0, "isotope": "115In", "quadrupole_coupling_size_MHz": 114, "highest_NQR_line_MHz": 19.0}, "Ga": {"Vzz_1e21_V_per_m2": 3.03, "asymmetry": 0.0, "Vzz_axis": "along c (towards a neighbouring In)", "isotope": "69Ga", "quadrupole_coupling_size_MHz": 12.5, "highest_NQR_line_MHz": 6.26}}}, "ground_state": {"method": "r²SCAN", "program": "dft", "energy_above_hull_meV_per_atom": 18, "magnetic_order": "none"}, "notes_on_the_results": {"notes": ["By Löwdin's projections, Ga's p orbital along the axis of Vzz holds 0.75 electrons, and the two across it 0.82 each on average. These counts move charge from anions to cations, so they compare only between sites with like neighbours, and to about 0.03 electron. In our tests an imbalance of under 0.2 electron followed the gradient poorly.", "At Ca and In, a coarser mesh of k-points may change the gradient by up to a quarter, or by 0.04 × 10²¹ V/m² where it is small."]}, "run_times": {"this_property": ["r²SCAN single point with electric field gradients, 2 runs (6 atoms): 24 s (1,764 k-points) and 31 s (3,300 k-points) on 4 vCPUs (AMD EPYC).", "r²SCAN single point (6 atoms, 847 k-points): 16 s on 4 vCPUs (AMD EPYC).", "Together these used 4.7 vCPU-minutes."]}}